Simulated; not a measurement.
{"formula": "LiSr2IO6", "space_group": "C2/m", "property": "refractive index and optical absorption", "method": {"name": "r²SCAN by independent particles, moved to HSE06's gap, without excitons, local fields, phonons or spin–orbit coupling", "program": "dft", "known_error": "In our tests on 54 crystals with direct gaps over 1.2 eV, it missed the refractive index measured below the gap by 3% on average, while Abbe numbers were about a quarter too high, and absorption near the edge was often only half the measured."}, "notes": ["If p, d or f levels of I form a band edge, spin–orbit coupling mixes them, which can brighten a weak or forbidden transition, though not one that parity forbids.", "The remaining notes are on the crystal's structure and ground state.", "The gap in r²SCAN is typically 20 to 30% too narrow, by our tests."], "structure": {"cell": {"a": 9.686, "b": 5.587, "c": 5.635, "beta": 125.46}, "sites": [["Li", "2a", 0, 0, 0], ["Sr", "4i", 0.2503, 0, 0.7492], ["I", "2d", 0, 0.5, 0.5], ["O", "4i", 0.2644, 0, 0.2213], ["O", "8j", 0.0224, 0.2632, 0.2884]], "relaxed_in": "r²SCAN", "starting_structure": "a calculated one from the Open Quantum Materials Database"}, "values": {"refractive_index_at_long_wavelengths": 1.83, "electronic_permittivity": 3.36, "refractive_index_at_589_nm": 1.86, "birefringence_at_long_wavelengths": 0.007, "birefringence_at_589_nm": 0.007, "abbe_number": 51, "onset_of_direct_absorption_at_1_per_μm_eV": 5.45, "onset_above_band_gap_eV": 0.87, "onset_of_direct_absorption_at_10_per_μm_eV": 5.76, "direct_absorption_at_589_nm_per_μm": 0, "efficiency_of_an_ideal_solar_cell_0.5_μm_thick_by_direct_absorption_percent": 0.0}, "ground_state": {"method": "r²SCAN", "program": "dft", "energy_above_hull_meV_per_atom": 0, "magnetic_order": "none"}, "notes_on_the_results": {"notes": ["Every transition is moved up by 1.15 eV, which makes the least direct gap 4.59 eV, as in HSE06. That is also its band gap.", "The transition across r²SCAN's least direct gap, at Γ, is forbidden or nearly so: its Kane energy 2|p|²/m is under 0.01 eV. The first transition at that point whose mean Kane energy is 1 eV or more lies 0.91 eV higher.", "Direct absorption that is under 1 per μm, but can still matter in a thick piece, begins at the least direct gap of 4.59 eV.", "The polarisations' onsets lie close together: their spread, from where one reaches 1 per μm to where all do, is 0.05 eV.", "Up to 12 eV, the mean ε₂, smoothed by 0.1 eV, has peaks of 1.6 at 6.6 eV and 7.6 at 11.2 eV.", "The onsets share the error of HSE06's gap. In our tests on crystals other than halides to which it gave 4 to 6 eV, HSE06 missed 14 measured band gaps by 0.4 eV on average, nearly always too narrow, and 28 edges of absorption by as much, either way."]}, "run_times": {"this_property": ["HSE06 single point with band energies (10 atoms, 48 k-points, bands at 5 k-points): 12 s on 16 vCPUs (AMD EPYC).", "r²SCAN single point with independent-particle optics (10 atoms, 5×5×5 k-mesh, 77 bands, k·p interpolation between the k-points): 41 s on 4 vCPUs (Intel Xeon).", "r²SCAN single point with independent-particle optics (10 atoms, 5×5×5 k-mesh, 1 k-point for the optics, 26 empty bands): 12 s on 4 vCPUs (Intel Xeon).", "Together these used 6.7 vCPU-minutes."]}}